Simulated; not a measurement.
{"formula": "Fe7Co4Ga", "space_group": "P-1", "property": "magnetic moments under pressure", "method": {"name": "r²SCAN, from cells of slightly less and more volume with the shape and atoms relaxed, at 0 K", "program": "dft", "known_error": "In our tests of r²SCAN on three strongly magnetic metals, the net moment's fall with pressure was within 12% of the measured one in two of them, but three times too small in YFe₂, and in 29 crystals whose d ln m/d ln V was 1 or more, another meta-GGA found no magnetic order in half, and typically differed by a factor of two in the rest."}, "notes": ["The remaining notes are on the crystal's structure and ground state.", "r²SCAN puts the magnetic metals Cr, Fe and Co too low in energy beside many of their compounds, so one that has been made can seem unstable, most of all where that element is among its competing phases.", "r²SCAN can give a metal moments that are too large, or that the real one lacks, and can choose the wrong order."], "values": {"log_moment_slope_with_log_volume": 0.48, "hydrostatic_bulk_modulus_GPa": 182}, "structure": {"cell": {"a": 4.729, "b": 4.953, "c": 6.227, "alpha": 82.3, "beta": 77.84, "gamma": 80.12}, "sites": [["Fe", "1a", 0, 0, 0], ["Fe", "2i", 0.1741, 0.5838, 0.3382], ["Fe", "2i", 0.3362, 0.1688, 0.6647], ["Fe", "2i", 0.4939, 0.7537, 0.9938], ["Co", "2i", 0.1657, 0.0846, 0.3332], ["Co", "2i", 0.3362, 0.6718, 0.661], ["Ga", "1c", 0, 0.5, 0]], "relaxed_in": "r²SCAN", "starting_structure": "a calculated one from the Alexandria database"}, "ground_state": {"method": "r²SCAN", "program": "dft", "energy_above_hull_meV_per_atom": 53, "magnetic_order": "ferromagnetic"}, "notes_on_the_results": {"notes": ["With 2% less and more volume (steps of 0.02 in ln V), and the shape and atoms relaxed, in the same magnetic order, the pressure changes by +3.81 and −3.46 GPa, which is a bulk modulus of 182 GPa. Each 1% of volume changes a by 0.33%, b by 0.34% and c by 0.33%, and the angles too.", "The integral of the spin density's size, which is 2.47 μB per atom, changes by −0.96% when squeezed and by +0.97% when stretched, so d ln m/d ln V is 0.48. The net moment changes by −0.208 and +0.211 μB per formula unit."]}, "run_times": {"this_property": ["r²SCAN relaxation in a fixed cell, 9 runs (12 atoms, 660 k-points, spin-polarised): from 61 s to 3.7 min (both of those: 2 steps) on 16 vCPUs, summing to 20 min."]}}